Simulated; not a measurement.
{"formula": "BaMoO4", "space_group": "P2_1/m", "property": "point defect", "of": {"defect": "interstitial Mo"}, "method": {"name": "r²SCAN supercell at one k-point, searched from several starting structures in PBEsol, corrected for its size, and set against HSE06's band edges", "program": "VASP 6.6.1, with our DFT code for the band edges and the permittivity, and pydefect 0.10.1 for the correction"}, "notes": ["Charges from +4 to +2 were calculated, in a supercell of 48 atoms whose images lie 9.5 Å apart. There, at one mean-value k-point, away from Γ, VASP relaxed four defect structures with PBEsol, and then, with r²SCAN, the best at each charge that the defect held. A relaxation stops, often at its first step in the second functional, once it is predicted to gain under 4 meV more in the first or 8 meV in the second, and that gain is counted. One that runs out of steps may have up to 50 meV left. The size correction (after Kumagai and Oba) uses a static permittivity of 7.8 to 12.2 by axis.", "Only its likeliest places were calculated, so a lower one may have been missed.", "The remaining notes are on the crystal's structure and ground state.", "In a wide-gap oxide of Ti, V, Nb, Ta, Mo or W, the gap in r²SCAN is typically 0 to 15% below the measured edge of absorption, by our tests."], "caution": "Some of these results are doubtful; see the notes after them.", "structure": {"cell": {"a": 4.746, "b": 5.871, "c": 7.492, "beta": 98.77}, "sites": [["Ba", "2e", 0.1579, 0.25, 0.3157], ["Mo", "2e", 0.4341, 0.25, 0.789], ["O", "2e", 0.3615, 0.25, 0.012], ["O", "2e", 0.8044, 0.25, 0.7893], ["O", "4f", 0.3055, 0.0088, 0.6559]], "relaxed_in": "r²SCAN", "starting_structure": "a calculated one from the Alexandria database"}, "values": {"stable_charges": null, "transition_levels": null, "formation_energy_with_fermi_level_at_valence_band_top_eV": null, "formation_energy_with_fermi_level_in_mid_gap_eV": null}, "ground_state": {"method": "r²SCAN", "program": "our DFT code", "energy_above_hull_meV_per_atom": 55, "magnetic_order": "none"}, "notes_on_the_results": {"notes": ["The band edges are HSE06's, by our DFT code, 5.6 eV apart. Aligned by the mean electrostatic potential, HSE06's valence-band top lies 0.72 eV below r²SCAN's, and its conduction-band bottom 0.38 eV above r²SCAN's, whose gap is 4.50 eV with the supercell's settings. Unless it is said below, a deep level stays put while those edges move, so its depth changes by that edge's shift.", "The defect's levels aren't settled, since at a charge of +4 and +2 the whole cell rearranged. Started from the same rearrangement, the perfect supercell gains nothing that matters in PBEsol, so the rearrangement is the defect's own, and reaches too far for this cell.", "These further numbers aren't settled. States at a charge of +4 and +2 aren't counted, since the whole cell rearranged. If they are counted, then by r²SCAN's own states, at +4 and +2, (+4/+2) lies 2.18 eV above the valence-band top. The formation energy in mid-gap is then 0.99 eV, under the conditions of growth that favour the defect most.", "The remaining notes are on the crystal's structure and ground state.", "The crystal lies 55 meV per atom above another structure of this formula, a measured one (COD 2300459) in space group I4_1/a."], "on_the_method": {"known_error": "This sort of defect wasn't checked systematically, but donors' levels deeper than 0.1 eV were 0.4 eV from measured ones on average, and anion vacancies' 0.6 eV; formation energies were 0.5 eV off for Schottky and Frenkel pairs, nearly all in halides, and a like calculation of neutral oxygen vacancies was 0.8 eV off."}}, "run_times": {"this_property": ["Our DFT code, r²SCAN single point (12 atoms, 40 k-points): 5 s on 4 vCPUs (AMD EPYC).", "Our DFT code, HSE06 single point with band energies (12 atoms, 30 k-points, bands at 9 k-points): 47 s on 16 vCPUs (AMD EPYC).", "Our DFT code, r²SCAN single point with band energies (12 atoms, 90 k-points, bands at 4 k-points): 6 s on 4 vCPUs (AMD EPYC).", "Our DFT code, r²SCAN DFPT Γ-point phonons, permittivity and Born charges with their ground state (12 atoms, 40 k-points, further k-points of its own for the field's response): 26 s on 16 vCPUs (Intel Xeon).", "pydefect, finite-size charge corrections, 6 runs: 2 s each on 4 vCPUs (AMD EPYC), summing to 12 s.", "Its runs, timed or not, include those on the perfect crystal, and any on an element, but not those behind its hull of competing phases."]}}